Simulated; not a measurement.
{"formula": "PbEuI4", "space_group": "P2/m", "property": "band gap", "method": {"name": "HSE06, without phonons or spin–orbit coupling", "program": "our DFT code", "known_error": "In our tests on three rock-salt chalcogenides of divalent europium, HSE06's gap was 1 to 1.5 eV narrower than the measured one, and we have no test on its other compounds."}, "notes": ["The least direct gap is taken within one spin.", "With divalent europium this gap depends on the code: VASP's is usually about 0.3 eV narrower than our DFT code's.", "Spin–orbit coupling, which is left out, may narrow this gap.", "In our tests on 186 insulators with lead, it took 0.3 eV off the gap in the median, and up to 1.4.", "HSE06's band edges were sought on its k-mesh, at points where the ground state's bands lie at or near their edges, and where its own levels pointed to a narrower gap. So a place that symmetry doesn't fix is usually taken from those bands, and is only rough.", "HSE06 with spin–orbit coupling isn't set up here for magnets.", "Coordinates of k are in the reciprocal axes of the conventional cell.", "The remaining notes are on the crystal's structure and ground state.", "r²SCAN can make the volume of a compound of divalent Eu 5% too small.", "r²SCAN puts europium's filled 4f states too high, so the real gap may be much wider than r²SCAN's.", "The ground state's two gaps alone don't show whether spin–orbit coupling has inverted the bands.", "r²SCAN+rVV10 can choose the wrong magnetic order, or give one to a crystal that really has none."], "caution": "The crystal's structure or ground state is in some doubt; see the notes after the results.", "values": {"band_gap_eV": 2.69, "gap_type": "between opposite spins", "valence_top_at": "Γ", "conduction_bottom_at": "Γ", "least_direct_gap_eV": 2.71, "least_direct_gap_at": "near k = (0.17, 0, 0)", "band_gap_with_spin_orbit_eV": null}, "structure": {"cell": {"a": 7.001, "b": 4.602, "c": 8.003, "beta": 90.16}, "sites": [["Pb", "1a", 0, 0, 0], ["Eu", "1f", 0, 0.5, 0.5], ["I", "2m", 0.2628, 0, 0.3336], ["I", "2n", 0.2631, 0.5, 0.833]], "relaxed_in": "r²SCAN+rVV10", "starting_structure": "a calculated one from the Alexandria database"}, "ground_state": {"method": "r²SCAN+rVV10", "program": "our DFT code", "energy_above_hull_meV_per_atom": 4, "band_gap_eV": 0.86, "band_gap_with_spin_orbit_eV": 0.17, "magnetic_order": "ferromagnetic", "kind_of_order_is_decided_in_this_method": false}, "notes_on_the_results": {"notes": ["The valence top is in the majority spin, and the conduction bottom in the other.", "The remaining notes are on the crystal's structure and ground state.", "The magnetic order is undecided, since the lowest states are too close to rank with confidence."]}, "run_times": {"this_property": ["Our DFT code, HSE06 single point with band energies (6 atoms, 45 k-points, bands at 10 k-points, spin-polarised): 27 s on 16 vCPUs (Intel Xeon)."]}}